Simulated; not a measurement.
{"step": "N2H4* → 2 NH2*", "covered_by": "CH2CHCHCH2*, 2 in the cell, or 2.0 a nm²", "face": "Ru(0001)", "about": "Part of a network of reactions for the thermal atomic layer deposition of Ru on itself. The slab was cut from the crystal at rev-vdW-DF2's lattice (a = 2.711, c = 4.276 Å), and is 6.4 Å thick, with its lowest 50% of atoms held. In rev-vdW-DF2's tests of this slab with Cl, CO and an adatom, a finer k-mesh than the energies' moved an energy of adsorption by up to 0.01 eV (0.5%), a wider cell (where the site was the same) by 0.01 eV (0.6%), and more held layers by 0.07 eV (3.3%), where the percentages are of those energies' mean size.", "method": "Plane-wave PAW DFT in our DFT code. rev-vdW-DF2 made the structures and vibrations, from starts that learned potentials proposed, and r²SCAN+rVV10, optB88-vdW and RPBE are single points on those structures. optB88-vdW is close kin to rev-vdW-DF2, so their agreement shows little. RPBE has no dispersion, so it binds large fragments too weakly, to the slab and to each other. A star marks what is adsorbed. Energies are electronic, with no zero-point energy unless they say so. PET-MAD ran with D3 dispersion. The slab is Ru64, with its lowest 32 atoms held, in a cell of 1.02 nm² by 22.5 Å, with a dipole correction. Its k-mesh is 2×2 shifted for structures and 3×3 shifted for energies, which are extrapolated from a Gaussian smearing of 0.2 eV. Each energy had a search for lower electronic states. rev-vdW-DF2's also tested for a magnet, and the other methods have spin only where it found one. In a bond or a structure the slab's atoms are marked (s) and the layer's (l), and z is from the slab's highest atom under the layer alone. Atoms count as bonded within 1.22 times the sum of their covalent radii plus 0.1 Å, and hollows of different stacking aren't told apart. Wavenumbers are with the slab held still, so by the reduced mass the stretch of a bond to one of its atoms is too low, by up to about half where that atom is much the lighter. The layer is held still too, so the stretch of a heavy atom's bond to one of its light atoms can be several times too low. The layer's copies are spectators, and whatever the equation names is added to them. Every structure has that same count, which stay whole on the slab but are arranged anew, and its energy is taken against the layer alone, as its own search arranged it, which needn't be the lowest way. What is added can squeeze the spectators into the rest of a small cell, which can cost more than on a wide face at this coverage. Only a metal atom that is added, bare or in a complex, may bond to spectators, and not if one of its ligands is their like. Any other bond to one counts as another species, and so as another step. Whether such a layer would form, or last at a process's temperature, isn't tested here. Each reactant and product is at its lowest found, in a cell of its own with the whole layer.", "the_layer_alone_in_rev-vdW-DF2": {"copies_by_their_bonds": {"C to 1 Ru (×2); C to 2 Ru; C to 3 Ru": 2}}, "search": "The learned potential PET-MAD began 18 scans and 40 guesses with the bonds half made, tried tops in 64 further arrangements of the spectators, and refined the lowest. DFT tried 3 of its lowest paths, and a lower one may exist. Moves between sites, of the spectators too, are taken to be faster than the step.", "known_errors": ["Against 15 barriers of small molecules on Ru, Rh, Ir and NiAl, derived from measurements (three are those of functionals that match molecular beams, one of them RPBE), the mean absolute error was 0.41 eV (46% of the mean size) in rev-vdW-DF2, 0.50 (55%) in r²SCAN+rVV10, 0.35 (39%) in optB88-vdW and 0.16 (18%) in RPBE. On average rev-vdW-DF2 put the 7 from the gas 0.56 eV (77%) too low, the 5 splittings on the surface 0.29 eV (31%) too low and the 3 recombinations 0.28 eV (22%) too high. In rev-vdW-DF2, 29 differences between them of over 0.2 eV (0.87 on average) were 58% off, and 86% had the right sign. So rev-vdW-DF2 missed our pass mark (0.2 eV and 25%, with differences under 50% off and 85% right in sign). RPBE met it. Trends between faces are barely tested. No measured case had a halogen, a precursor or a large ligand, or was on Mo or a silicide.", "That check is of clean faces. Among spectators only two values were checked, water's binding among O on Ru and CO's barrier to burning among O on Rh (with 0.44 of a layer, against the measured 0.5), and the mean absolute error was 0.18 eV (20% of the mean size) in rev-vdW-DF2, 0.33 (37%) in r²SCAN+rVV10, 0.18 (21%) in optB88-vdW and 0.27 (30%) in RPBE. These are too few for a pass.", "A lower arrangement may exist. A fragment that is no step's reactant has seldom had such a start.", "Of 161 random states and tops on covered faces, a search twice as long from another seed found one lower by over 0.1 eV for 29 (18%), by 1.12 eV at most, and only a higher one for 25. It found one for 1 of the 2 that had none.", "In 14 random cases with no spin in the narrower cells, VASP's r²SCAN+rVV10 gave the saddles' heights over their two ends within 0.008 eV of this program's on average (1.0% of their mean size), and 0.04 eV at worst."], "outcome": "The top is a saddle that was converged on DFT's forces, with a negative curvature along its mode. DFT relaxations from its two sides gave the structures before and after it. Those could stop at 0.05 eV/Å, so either may be a shelf and no true minimum.", "top_above_the_reactants_eV": {"covered": {"rev-vdW-DF2": 0.39, "r²SCAN+rVV10": 0.46, "optB88-vdW": 0.32, "RPBE": 0.31, "range": "0.15 eV, 41% of their mean size (0.14 eV without RPBE)"}, "clean": {"rev-vdW-DF2": 0.31, "r²SCAN+rVV10": 0.4, "optB88-vdW": 0.26, "RPBE": 0.29}}, "top_above_the_free_molecule_eV": {"covered": {"rev-vdW-DF2": -0.81, "r²SCAN+rVV10": -0.84, "optB88-vdW": -0.87, "RPBE": 0.13, "range": "1.00 eV, 151% of their mean size (0.06 eV without RPBE)", "signs": "differ, but only by RPBE's"}, "clean": {"rev-vdW-DF2": -1.43, "r²SCAN+rVV10": -1.51, "optB88-vdW": -1.41, "RPBE": -0.49}}, "top_above_the_products_eV": {"covered": {"rev-vdW-DF2": 2.28, "r²SCAN+rVV10": 2.5, "optB88-vdW": 2.23, "RPBE": 2.09, "range": "0.41 eV, 18% of their mean size (0.27 eV without RPBE)"}, "clean": {"rev-vdW-DF2": 1.96, "r²SCAN+rVV10": 2.16, "optB88-vdW": 1.94, "RPBE": 1.89}}, "reaction_energy_eV": {"covered": {"rev-vdW-DF2": -1.89, "r²SCAN+rVV10": -2.04, "optB88-vdW": -1.91, "RPBE": -1.78, "range": "0.26 eV, 14% of their mean size (0.15 eV without RPBE)", "signs": "agree"}, "clean": {"rev-vdW-DF2": -1.65, "r²SCAN+rVV10": -1.76, "optB88-vdW": -1.67, "RPBE": -1.59}}, "rise_of_the_top_from_the_clean_face_eV": {"rev-vdW-DF2": 0.62, "r²SCAN+rVV10": 0.67, "optB88-vdW": 0.54, "RPBE": 0.62, "range": "0.13 eV, 21% of their mean size (0.13 eV without RPBE)", "signs": "agree"}, "rates": {"about": "By transition-state theory, at kT/h over the highest in free energy of the top and the two sides, with no tunnelling, diffusion or count of equivalent paths. Where two fragments meet, a constant is per site, and is to be multiplied by both coverages. The adsorbate's atoms vibrate harmonically on a rigid slab, with imaginary modes and those under 50 cm⁻¹ raised to that, which understates the entropy of what is loosely bound. They leave out the layer's own vibrations and the entropy of its arrangements.", "°C": [200, 300, 400], "forward": {"rev-vdW-DF2_zero_point_change_to_the_top_eV": -0.09, "rev-vdW-DF2_prefactor_over_the_top_at_300_°C_per_s": "7.0e+12", "log10_rate_constant_per_s": {"rev-vdW-DF2": [9.5, 10.2, 10.6], "r²SCAN+rVV10": [8.8, 9.6, 10.1], "optB88-vdW": [10.3, 10.8, 11.1], "RPBE": [10.4, 10.9, 11.2], "range": [1.6, 1.3, 1.1], "range_without_RPBE": [1.5, 1.2, 1.0]}}, "backward": {"rev-vdW-DF2_zero_point_change_to_the_top_eV": 0.01, "rev-vdW-DF2_prefactor_over_the_top_at_300_°C_per_s": "8.0e+12", "log10_rate_constant_per_s": {"rev-vdW-DF2": [-11.5, -7.2, -4.2], "r²SCAN+rVV10": [-13.8, -9.2, -5.9], "optB88-vdW": [-10.9, -6.8, -3.8], "RPBE": [-9.5, -5.5, -2.8], "range": [4.3, 3.7, 3.1], "range_without_RPBE": [2.9, 2.4, 2.1]}}, "from_the_gas": {"about": "Of an ideal gas that is trapped at every collision, and then either leaves or takes this step, on 15 sites a nm². It assumes a free way to where the path begins, which may be a ready hole in the layer, so the real chance may be orders of magnitude lower.", "collisions_per_site_and_s_at_10_Pa": [14000.0, 13000.0, 12000.0], "log10_chance_per_collision_if_the_way_in_is_free": {"rev-vdW-DF2": [0.0, 0.0, 0.0], "r²SCAN+rVV10": [0.0, 0.0, 0.0], "optB88-vdW": [0.0, 0.0, 0.0], "RPBE": [-5.5, -5.2, -5.0], "range": [5.5, 5.2, 5.0], "range_without_RPBE": [0.0, 0.0, 0.0]}}}, "in_rev-vdW-DF2": {"apart": {"N2H4*": "N to 1 Ru (×2)", "NH2*": "N to 2 Ru"}, "along_the_path": {"before": {"eV_against_the_top_on_the_structures_mesh": -0.19, "parting_N1–N4_Å": 1.49, "bonded": "N to 1 Ru (×2)"}, "top": {"eV_against_the_top_on_the_structures_mesh": 0.0, "parting_N1–N4_Å": 1.8, "bonded": "N to 1 Ru (×2)"}, "after": {"eV_against_the_top_on_the_structures_mesh": -2.06, "parting_N1–N4_Å": 5.42, "bonded": "N to 2 Ru (×2)"}}, "at_the_top": {"bonds_to_the_slab_Å": {"N1–Ru(s)": [2.08], "N4–Ru(s)": [2.09]}, "own_bonds_Å": {"N1–H2": 1.03, "N1–H3": 1.03, "N1–N4": 1.8, "N4–H5": 1.03, "N4–H6": 1.03}, "bader_charge_e": -0.12, "bader_charges_e": {"N1": -0.77, "H2": 0.35, "H3": 0.36, "N4": -0.77, "H5": 0.35, "H6": 0.35}, "work_function_eV": {"the_layer_alone": 3.98, "with_it": 3.23}, "wavenumbers_cm-1": "449i 143 177 203 396 420 517 544 813 887 911 921 1434 1463 3267 3279 3386 3388", "to_the_nearest_spectators_Å": ["H2–H(l) 2.23", "H3–H(l) 2.52"], "structure_Å": "N1 0.00 0.00 2.05; H2 0.82 0.17 2.65; H3 -0.64 -0.63 2.53; N4 -0.87 1.57 2.05; H5 -0.25 2.19 2.60; H6 -1.73 1.40 2.58; Ru(s) 0.27 -0.36 0.02; Ru(s) -1.07 1.97 0.01; H(l) 2.99 0.42 2.25; H(l) -3.14 -0.85 2.28"}}, "doubts": ["The barrier to getting through the layer from the gas has no estimate here, and may be what limits this step."], "run_times": ["a search for a fragment's layers with the learned potential PET-MAD (124 atoms): 1,649 s on 16 vCPUs (AMD EPYC).", "anneals by molecular dynamics, and relaxations with a learned potential, and not DFT (84 atoms): 85 s on one shared H100.", "relaxations with a learned potential, and not DFT (84 atoms): 1 s on one shared H100.", "rev-vdW-DF2 relaxation of a slab in our DFT code, 4 runs (84 atoms): 66 to 121 s each on 16 vCPUs (AMD EPYC).", "rev-vdW-DF2 single point on a slab in our DFT code, with a search for lower electronic states, 4 runs (84 to 90 atoms): 41 to 842 s each on 16 vCPUs (AMD EPYC, Intel Xeon).", "a search for a fragment's poses with the learned potential PET-MAD (70 atoms): 143 s on 16 vCPUs (AMD EPYC).", "a search for a step's saddles with the learned potential PET-MAD, 2 runs (70 to 90 atoms): 854 to 1,358 s each on 16 vCPUs (AMD EPYC).", "a search for a fragment's poses among spectators with the learned potential PET-MAD (90 atoms): 277 s on 16 vCPUs (AMD EPYC).", "rev-vdW-DF2 search for a saddle and its ends in our DFT code, with the learned potential PET-MAD choosing the steps (90 atoms): 849 s on 16 vCPUs (AMD EPYC).", "r²SCAN+rVV10 single point on a slab in our DFT code, with a search for lower electronic states, 2 runs (84 to 90 atoms): 149 to 284 s each on 16 vCPUs (AMD EPYC, Intel Xeon).", "optB88-vdW single point on a slab in our DFT code, with a search for lower electronic states, 2 runs (84 to 90 atoms): 76 to 202 s each on 16 vCPUs (AMD EPYC, Intel Xeon).", "RPBE single point on a slab in our DFT code, with a search for lower electronic states, 2 runs (84 to 90 atoms): 49 to 71 s each on 16 vCPUs (AMD EPYC, Intel Xeon).", "rev-vdW-DF2 force constants of an adsorbate by finite differences in our DFT code (90 atoms): 419 s on 16 vCPUs (AMD EPYC)."]}